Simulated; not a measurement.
{"formula": "V2O3F3", "space_group": "P1", "property": "magnetic ground state among collinear orders", "method": {"name": "r²SCAN+U (U = 1 eV on V)", "program": "dft", "known_error": "On oxides and halides with a U in our tests, it told rightly whether a magnet has a net moment or is an antiferromagnet in 158 of 184, missed measured ordered moments by 0.3 μB on average, and gave an order to 10 of 11 that really have none. Its competing phases and elements may have used any of our builds. Put on one zero, their energies agreed within 0.13 meV per atom in nine of ten, but about one magnetic run in fifty ended in another state."}, "notes": ["The moments are spins alone, and a site's is that within a sphere whose radius is about 0.4 of its atom's shortest bond.", "A label such as V1 counts that element's sites, in the structure's order.", "A U can give moments to a compound with one d electron that really has none, as it does the metal SrVO₃, and VO₂, whose ions really pair."], "caution": "Some of these results are doubtful; see the notes after them.", "values": {"magnetic_order": "antiferromagnetic", "kind_of_order_is_decided_in_this_method": true, "net_moment_μB_per_formula_unit": 0.0, "site_moments_μB": {"V1": [0.11, -0.11], "V2": [0.12, -0.12], "V3": [0.69, -0.69], "V4": [0.69, -0.69], "O2": [0.07, -0.07], "O3": [0.07, -0.07], "O4": [0.12, -0.12], "O5": [0.12, -0.12]}, "list_of_orders": [{"order": "the ground state's order (spins opposed in half of the V3–V4 pairs at 3.62 Å, none at 3.70 Å, all of the V3–V3 pairs at 5.11 Å and none of the V3–V4 pairs at 6.37 Å)", "energy_meV_per_magnetic_atom": -2.4}, {"order": "spins opposed in half of the V3–V4 pairs at 3.62 Å, none at 3.70 Å, all of the V3–V3 pairs at 5.11 Å and all of the V3–V4 pairs at 6.37 Å", "energy_meV_per_magnetic_atom": -2.4}, {"order": "spins opposed in half of the V3–V4 pairs at 3.62 Å, none at 3.70 Å, none of the V3–V3 pairs at 5.11 Å and none of the V3–V4 pairs at 6.37 Å", "energy_meV_per_magnetic_atom": -2.4}, {"order": "spins opposed in all of the V3–V4 pairs at 3.62 Å, all at 3.70 Å, none of the V3–V3 pairs at 5.11 Å and none of the V3–V4 pairs at 6.37 Å", "energy_meV_per_magnetic_atom": -1.7}, {"order": "parallel spins", "energy_meV_per_magnetic_atom": 0}]}, "structure": {"cell": {"a": 5.112, "b": 5.297, "c": 8.991, "alpha": 71.49, "beta": 73.31, "gamma": 60.46}, "sites": [["V", "1a", 0, 0, 0], ["V", "1a", 0.233, 0.2343, 0.2661], ["V", "1a", 0.4582, 0.5222, 0.5121], ["V", "1a", 0.7149, 0.7778, 0.756], ["O", "1a", 0.1449, 0.205, 0.1158], ["O", "1a", 0.2767, 0.9183, 0.3959], ["O", "1a", 0.3091, 0.951, 0.8633], ["O", "1a", 0.3295, 0.3732, 0.4387], ["O", "1a", 0.6553, 0.6941, 0.6157], ["O", "1a", 0.8235, 0.8734, 0.9427], ["F", "1a", 0.16, 0.6023, 0.7008], ["F", "1a", 0.1886, 0.6685, 0.153], ["F", "1a", 0.6468, 0.1263, 0.1927], ["F", "1a", 0.7133, 0.1552, 0.6471], ["F", "1a", 0.7649, 0.409, 0.913], ["F", "1a", 0.8264, 0.4705, 0.3543]], "relaxed_in": "r²SCAN+U (U = 1 eV on V)", "starting_structure": "a calculated one from the Materials Project"}, "ground_state": {"method": "r²SCAN+U", "program": "dft", "energy_above_hull_meV_per_atom": 17}, "notes_on_the_results": {"notes": ["By their coarse meshes of k-points, the list's energies can be several meV off.", "The crystal's relaxation moved far from the starting structure.", "Another structure of this formula, one from the Materials Project in space group P1 too but with its atoms arranged differently, lies 5 meV per atom below the crystal.", "Spins are opposed in half of the V3–V4 pairs at 3.62 Å and in none at 3.70 Å. The spins form (100) layers 1.1 to 3.3 Å apart, two up and two down.", "This is the lowest state found from 17 collinear starts. The list's distances and energies, per magnetic atom, are from rougher runs with fewer k-points, on the structure relaxed from parallel spins. With the full k-points, and relaxed only where that promised a gain, this state lies 2.4 meV per magnetic atom below parallel spins. Relaxing this order promised next to no gain, so its structure is the one to which the parallel start relaxed. The list leaves out further states, from −2.3 up. The atoms that count as magnetic here are half of the V.", "The electrons with a U may settle in several states, and this is the lowest that a search found in this cell."]}}